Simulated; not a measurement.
{"formula": "Zr3Mn", "space_group": "Immm", "property": "magnetic ground state among collinear orders", "method": {"name": "r²SCAN", "program": "dft", "known_error": "On metals of V to Ni other than oxides and halides in our tests, it told rightly whether a magnet has a net moment or is an antiferromagnet in 82 of 96, made strong magnets' net moments 14% too large on average, and gave moments to 13 of 22 that have no magnetic order. Its competing phases and elements may have used any of our builds. Put on one zero, their energies agreed within 0.13 meV per atom in nine of ten, but about one magnetic run in fifty ended in another state."}, "notes": ["The moments are spins alone, and a site's is that within a sphere whose radius is about 0.4 of its atom's shortest bond.", "A label such as Zr1 counts that element's sites, in the structure's order.", "Plain r²SCAN's moments in the antiferromagnetic metals that we tested were about right where the measured ones are large, but 1 to 2 μB too high where those are about 2 μB or less. Plain r²SCAN also gives moments, small or large, to many metals that have no magnetic order."], "caution": "Some of these results are doubtful; see the notes after them.", "values": {"magnetic_order": "antiferromagnetic", "kind_of_order_is_decided_in_this_method": true, "net_moment_μB_per_formula_unit": 0.0, "site_moments_μB": {"Zr1": [0.41, -0.41], "Zr2": [0.05, -0.05], "Mn": [4.11, -4.11]}, "list_of_orders": [{"order": "spins opposed in none of the Mn–Mn pairs at 3.66 Å, all at 4.72 Å and half at 5.70 Å", "energy_meV_per_magnetic_atom": -27}, {"order": "the ground state's order (spins opposed in none of the Mn–Mn pairs at 3.66 Å, none at 4.72 Å and all at 5.70 Å)", "energy_meV_per_magnetic_atom": -26}, {"order": "spins opposed in half of the Mn–Mn pairs at 3.66 Å, none at 4.72 Å and 3/4 at 5.70 Å", "energy_meV_per_magnetic_atom": -16.9}, {"order": "parallel spins", "energy_meV_per_magnetic_atom": 0}, {"order": "spins opposed in all of the Mn–Mn pairs at 3.66 Å, none at 4.72 Å and half at 5.70 Å", "energy_meV_per_magnetic_atom": 10.0}]}, "structure": {"cell": {"a": 4.271, "b": 4.402, "c": 9.102}, "sites": [["Zr", "2a", 0, 0, 0], ["Zr", "4j", 0.5, 0, 0.2552], ["Mn", "2c", 0.5, 0.5, 0]], "relaxed_in": "r²SCAN", "starting_structure": "a calculated one from the Alexandria database"}, "ground_state": {"method": "r²SCAN", "program": "dft", "energy_above_hull_meV_per_atom": 107}, "notes_on_the_results": {"notes": ["By their coarse meshes of k-points, the list's energies can be several meV off.", "The crystal's relaxation moved far from the starting structure.", "The crystal's relaxation began in space group Imm2 with 4 atoms in the primitive cell, and ended within 0.03 Å of the higher symmetry of space group Immm.", "Another structure of this formula, one built by analogy with a form of Zr₃Fe, in space group Cmcm, lies 29 meV per atom below the crystal.", "Spins are parallel out to 4.40 Å, and opposed in all of the Mn–Mn pairs at 5.49 Å and in none at 6.13 Å. The spins form alternating (001) layers, 4.6 Å apart.", "This is the lowest state found from 23 collinear starts. The list's distances and energies, per Mn, are from rougher runs with fewer k-points, on one structure from earlier in the search, far from the final one. With the two compared states relaxed and with the full k-points, this state lies 136 meV per Mn below parallel spins. The order that is lowest in the list ends 126 meV per Mn above this one. The list leaves out further states, from +99 up.", "This order ends lower than in the list, after a relaxation that strains the crystal by up to 15.5% and shifts atoms by up to 0.09 Å.", "A start with parallel spins that is relaxed from this order's structure ends 106 meV per Mn above it. So the larger difference holds a change of structure, and isn't only a coupling of the spins."]}}